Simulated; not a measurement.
{"title": "ClF₃ breaking its Cl–F bond, on bare rutile GeO₂(110)", "sort": "an etchant's dissociation", "process": "chemical etching, by neutral molecules or atoms in a vacuum, with no ions, light or solvent", "equation": "the surface + ClF₃(g) → ClF₂ (on 1 O) + F (on 1 Ge)", "notation": "A star marks an atom that is bound to the rest of the solid, a dot a dangling bond, and (g) one molecule or atom in the gas.", "surface": "bare rutile GeO₂(110).", "molecules": ["ClF₃, chlorine trifluoride"], "series": [{"series": "A molecule breaks one of its bonds on a bare surface (the surface: bare rutile GeO₂(110))", "what_changes": "the etchant", "here": "ClF₃"}, {"series": "A molecule breaks one of its bonds on a bare surface (the etchant: ClF₃)", "what_changes": "the surface and its site", "here": "bare rutile GeO₂(110)"}], "method": {"slab": "The slab was cut from the bulk crystal, with 4 trilayers, of which the lowest 2 are held. Its back is bare and relaxed. For this record DFT relaxed all but the 72 held atoms of the slab's 144 (Ge₄₈O₉₆), in a periodic cell of 10.62 by 10.62 Å at 72° (1.07 nm²) that is 30 Å high. The cell's sides and the held atoms' places were set beforehand, with our DFT code, another plane-wave PAW code.", "dft": "Plane-wave PAW DFT in VASP 6.6.1, with a cutoff of 500 eV, the Γ point alone, Gaussian smearing of 0.01 eV and a dipole correction. Each gas is one molecule in a box, at the same cutoff. The PAW datasets are VASP's Cl_h, F_GW_new, Ge_d and O_GW_new, whose projectors are applied in real space on slabs. Structures were converged on r²SCAN+rVV10's own forces, to 0.03 eV/Å unless a doubt says otherwise, by our optimiser, in which a learned potential only chooses the next point. Each energy is then a single point from a fresh start, with its total moment held at a whole number. Where a closed shell on a slab had orbitals that polarise easily, or a narrow gap, a start with opposed moments was tried too, and a triplet if that won, if the gap was narrow or, in r²SCAN+rVV10, if one atom had filled and empty levels close together. A molecule with a small gap was tried at other total moments. Other methods began from r²SCAN+rVV10's moments, and on a slab kept an open shell's total. The lowest state is given, and that search can miss a lower one. The values in HSE06-D3(BJ), rev-vdW-DF2 and RPBE are such single points on r²SCAN+rVV10's structures, and not those methods' own minima or saddles. RPBE has no dispersion term, so can put a state that dispersion binds, as it does a large adsorbed molecule, far too high. Short launches in RPBE start each run, seed its spins, and print the charges of r²SCAN+rVV10's orbitals, which they then hold still. Their energies and forces, of which VASP can warn, aren't used. HSE06's exact exchange is on VASP's coarser grid (PRECFOCK = Fast), which by an estimate puts about 1% of such cases off by 0.02 to 0.05 eV, or over 10% of a small value.", "search": "Paths were searched with the potential PET-MAD (PET-MAD-S 1.6, learned from r²SCAN without spin), with D3(BJ) added. From 2 choices of reacting atoms it relaxed 109 poses with the bonds half made, tried to climb from 18 of them to saddles, and drove the bonds from 10 other starts, and found 13 paths, repeats included. One of the lowest paths was then tried in DFT. A lower path, or another reaction altogether, may exist. Any barrier between the gas and the path's start wasn't searched for in DFT. Beside those counts, a second search from 32 new starts, with another learned potential, offered DFT one further path. The lowest product was sought from poses of the whole gas, and then by 205 relaxations in another learned potential, with the fragments set down at random sites or as in like cases' products. DFT relaxed 2 of the forms that those searches gave. The times that are listed leave out those searches' runs on the potentials.", "zero_point_terms": "They are harmonic, from the vibrations of 13 atoms at and around the reacting bonds, with all the others held. DFT's are from central differences of 0.03 Å, which soften the turning of an X–H, so that a free H₂'s or HF's reads up to about 200i cm⁻¹. "}, "known_errors": ["This sort of step hasn't been checked against measurements. Where 17 saddles from the same search were set against experiments, mostly for small molecules on silicon and metals, r²SCAN+rVV10's energy from the gas was off by 0.38 eV on average (70% of their mean size), and too low in 16. These checks, and any counts of repeated searches, are from calculations in our DFT code, another code. The quickest 26 of 28 steps that were searched afresh in both codes had the same sort of outcome, though in one a search found only a part of the path. Their r²SCAN+rVV10 barriers and other energies differed by a mean 0.018 eV (under 2%), and by at most 0.05 eV but for two reaction energies (0.13 and 0.28 eV), whose searches probably found different products. The other 2 weren't compared.", "In a random 44 steps with a whole barrier, a harder search from another seed moved that by a mean 0.04 eV (3%), and lowered no highest saddle by over 0.05 eV, but in two it found only a barrier 0.3 or 0.5 eV (5 or 48%) higher. Of eight with a partial or stray path, it lowered one by 1.05 eV (75% of those barriers' mean). Of 11 with no barrier, it gave a saddle in one. ", "Energies are electronic ones, extrapolated to no smearing, with no zero-point, thermal or entropy terms and no spin–orbit coupling. They hold for this slab and coverage, and the slab's size wasn't varied for this case."], "doubts": ["Binding on this face changes with the number of layers. On the bare slab, split water is bound about 0.1 eV (7%) more weakly than with five or six."], "reacting_bonds": {"mechanism_searched": "One Cl–F bond parts. The halves were drawn towards open atoms of the surface, but are free to end anywhere, or to part further.", "site_and_mechanism": "with F drawn to Ge and Cl to O", "bonds_to_break": ["F146–Cl145"], "pairs_that_the_search_drew_together": ["Ge115–F146", "O139–Cl145"]}, "outcome": "No barrier was found along this path. DFT followed it downhill to the reacted state. It starts 0.39 eV below the reactants apart, with the gas's nearest atom 3.2 Å from one of the surface's. The gas can also stay whole, as the adsorbed complex, and the barrier from that is unknown. The product's ClF₂ is bent, at 90°, so its energy may not compare closely with a straight one's.", "values": [{"quantity": "barrier from the path's start to its end", "definition": "No saddle was found, in r²SCAN+rVV10. The other methods didn't test that.", "eV": {"r²SCAN+rVV10": 0.0}}, {"quantity": "adsorption energy", "definition": "The energy of the adsorbed complex less that of the reactants apart. It's negative where the gas binds, before it reacts. Only places near the reacting sites were searched.", "eV": {"r²SCAN+rVV10": -0.98, "HSE06-D3(BJ)": -0.79, "rev-vdW-DF2": -0.72, "RPBE": 0.1}, "agreement": "The slab's 3 methods with dispersion agree on the sign, and span 0.26 eV, or 27% of r²SCAN+rVV10's value. RPBE, without dispersion, has the opposite sign to r²SCAN+rVV10.", "zero_point_term_to_add_eV": {"r²SCAN+rVV10": 0.04}}, {"quantity": "reaction energy", "definition": "The energy of the path's end less that of the reactants apart. It's negative where the step releases energy. The product is the minimum in which this path ends, and may not be the lowest.", "eV": {"r²SCAN+rVV10": -2.09, "HSE06-D3(BJ)": -1.87, "rev-vdW-DF2": -1.79, "RPBE": -0.91}, "agreement": "The slab's 3 methods with dispersion agree on the sign, and span 0.30 eV, or 14% of r²SCAN+rVV10's value. RPBE, without dispersion, has the same sign as r²SCAN+rVV10.", "zero_point_term_to_add_eV": {"r²SCAN+rVV10": 0.04}}], "notes": ["A separate search over sites and conformers found no product of this equation alone that lies more than 0.05 eV below this path's."], "states": {"about": "All of these are r²SCAN+rVV10's, unless a key names another method. An atom's number is its place in the cell, and a bonded neighbour is any atom within about 1.3 times the sum of the covalent radii, which at a saddle can be a mere contact. Energies count from the surface before the step, with any arriving gas far away. A slab's gap and edges are those of the whole thin slab at its k-points, surface states and underside included, so they aren't the material's own. Where a molecule has no bound empty level, its LUMO is a state of its box. The dipole is the whole cell's, and is positive where its positive end is on top. Bader's charges are from VASP's smooth valence density, in basins that critic2 found, and in tests lay up to 0.23 e from those of our DFT code (about 6% of Si's, and 10% of H's). ", "in_order": [{"state": "the surface before the step", "is": "a minimum", "bonded_neighbours_Å": {"Ge115": "O103 1.80, O138 1.87, O127 1.87, O132 1.87, O133 1.87", "O139": "Ge121 1.79, Ge126 1.79"}, "bader_charges_e": {"Ge115": 2.5, "O139": -1.21}, "gap_eV": {"r²SCAN+rVV10": 2.26, "HSE06-D3(BJ)": 3.49}, "band_edges_from_the_vacuum_eV": {"r²SCAN+rVV10": {"highest_filled": -8.29, "lowest_empty": -6.03}, "HSE06-D3(BJ)": {"highest_filled": -9.18, "lowest_empty": -5.68}}, "dipole_e_Å": -0.01}, {"state": "the arriving gas", "is": "a molecule of ClF₃", "lengths_Å": {"F146–Cl145": 1.72}, "bonded_neighbours_Å": {"Cl145": "F147 1.61, F146 1.72, F148 1.72", "F146": "Cl145 1.72"}, "bader_charges_e": {"Cl145": 1.3, "F146": -0.47}, "homo_lumo_gap_eV": {"r²SCAN+rVV10": 3.45, "HSE06-D3(BJ)": 5.15}}, {"state": "the adsorbed complex", "is": "a minimum off the path, the lowest that was found with the gas whole, which may lie at another site", "energy_eV": -0.98, "lengths_Å": {"F146–Cl145": 1.94, "F146–Ge116": 1.99, "Cl145–O143": 2.72}, "bonded_neighbours_Å": {"Ge116": "O134 1.87, O133 1.88, O128 1.88, O127 1.88, O104 1.89, F146 1.99", "O143": "Ge125 1.81, Ge124 1.81", "Cl145": "F147 1.58, F148 1.63, F146 1.94", "F146": "Cl145 1.94, Ge116 1.99"}, "bader_charges_e": {"Ge116": 2.57, "O143": -1.22, "Cl145": 1.37, "F146": -0.6, "sum over the atoms from the gas": 0.03}, "gap_eV": {"r²SCAN+rVV10": 1.69, "HSE06-D3(BJ)": 3.1}, "dipole_e_Å": 0.58, "other_bonds_since_the_reactants": "Ge116–F146 formed"}, {"state": "the path's start", "is": "no minimum, but the point from which DFT's free relaxation began, as the potential's search placed it", "energy_eV": -0.39, "lengths_Å": {"F146–Cl145": 1.75, "Ge115–F146": 3.51, "O139–Cl145": 3.22}}, {"state": "the path's end", "is": "a minimum", "energy_eV": -2.09, "lengths_Å": {"F146–Cl145": 2.35, "Ge115–F146": 1.8, "O139–Cl145": 1.92}, "bonded_neighbours_Å": {"Ge115": "F146 1.80, O127 1.88, O132 1.88, O138 1.90, O133 1.90, O103 1.96", "O139": "Ge121 1.90, Ge126 1.90, Cl145 1.92", "Cl145": "F148 1.62, F147 1.69, O139 1.92", "F146": "Ge115 1.80"}, "bader_charges_e": {"Ge115": 2.6, "O139": -1.08, "Cl145": 1.26, "F146": -0.7, "sum over the atoms from the gas": -0.23}, "gap_eV": {"r²SCAN+rVV10": 2.31, "HSE06-D3(BJ)": 3.54}, "dipole_e_Å": 0.04}]}, "structures": {"about": "Positions in Å of the reacting groups and the atoms that hold them, with the vacuum along +z. The minima and saddles are r²SCAN+rVV10's. The slab is periodic in its plane, so two bonded atoms may be printed a cell apart.", "the path's start": "O103 8.79 2.52 14.69; Ge115 8.79 2.52 16.50; Ge121 11.78 0.84 16.88; Ge126 9.45 -0.84 16.88; O127 9.28 4.30 16.78; O132 6.95 2.61 16.78; O133 10.64 2.42 16.78; O138 8.31 0.74 16.78; O139 10.61 0.00 17.96; Cl145 9.76 0.82 20.96; F146 9.07 2.10 19.97; F147 9.14 1.58 22.24; F148 10.36 -0.37 22.02", "the path's end": "O103 8.79 2.52 14.75; Ge115 8.80 2.52 16.70; Ge121 11.83 0.89 16.75; Ge126 9.39 -0.87 16.76; O127 9.32 4.33 16.71; O132 6.91 2.59 16.71; O133 10.69 2.42 16.67; O138 8.29 0.69 16.67; O139 10.60 0.02 17.91; Cl145 10.11 0.80 19.60; F146 8.85 2.45 18.50; F147 9.72 1.43 21.12; F148 10.99 -0.37 20.30"}, "run_times": ["search for the step's paths with the learned potential PET-MAD and D3(BJ) (148 atoms): 1,352 s on 16 vCPUs (Intel Xeon).", "starts for a second search with the learned potential PET-MAD and D3(BJ) (148 atoms): 485 s on 8 vCPUs (AMD EPYC).", "searches for saddles and their ends with a learned potential, and not DFT (148 atoms): 46 s on one shared H100.", "single points on a second search's paths with the learned potential PET-MAD and D3(BJ) (148 atoms): 36 s on 4 vCPUs (Intel Xeon).", "r²SCAN+rVV10 relaxation in VASP, with the learned potential PET-MAD choosing the steps, 6 runs (144 to 148 atoms): 805 to 8,050 s each on 32 vCPUs (AMD EPYC, Intel Xeon).", "r²SCAN+rVV10 single point in VASP, after a rough start in RPBE, 8 runs (144 to 148 atoms): 530 to 903 s each on 32 vCPUs (AMD EPYC, Intel Xeon).", "r²SCAN+rVV10 relaxation of a molecule in VASP, with the learned potential PET-MAD choosing the steps (4 atoms): 225 s on 8 vCPUs (Intel Xeon).", "r²SCAN+rVV10 single point of a molecule in VASP, after a rough start in RPBE (4 atoms): 160 s on 8 vCPUs (AMD EPYC).", "r²SCAN+rVV10 search for saddles and their ends in VASP, with the learned potential PET-MAD choosing the steps (148 atoms): 3,688 s on 32 vCPUs (Intel Xeon).", "rev-vdW-DF2 single point of a molecule in VASP, after a rough start in RPBE (4 atoms): 90 s on 8 vCPUs (AMD EPYC).", "RPBE single point of a molecule in VASP, after a rough start in RPBE (4 atoms): 54 s on 8 vCPUs (AMD EPYC).", "HSE06-D3(BJ) single point of a molecule in VASP, after a rough start in RPBE (4 atoms): 32 s on 8 vCPUs (AMD EPYC).", "rev-vdW-DF2 single point in VASP, after a rough start in RPBE, 3 runs (144 to 148 atoms): 534 to 675 s each on 16 vCPUs (AMD EPYC, Intel Xeon).", "RPBE single point in VASP, after a rough start in RPBE, 3 runs (144 to 148 atoms): 489 to 603 s each on 16 vCPUs (Intel Xeon).", "HSE06-D3(BJ) single point in VASP, after a rough start in RPBE, 3 runs (144 to 148 atoms): 900 to 1,459 s each on 32 vCPUs (AMD EPYC, Intel Xeon).", "r²SCAN+rVV10 force constants by finite differences in VASP, 3 runs (144 to 148 atoms): 9,015 to 24,518 s each on 32 vCPUs (AMD EPYC, Intel Xeon).", "r²SCAN+rVV10 force constants by finite differences in VASP (4 atoms): 661 s on 8 vCPUs (AMD EPYC)."]}